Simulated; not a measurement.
{"title": "Mo dissolved in W₂C", "series": ["Guests in W₂C, between the sites", "Guests in W₂C, on the W site", "Mo in conducting carbides, between the sites", "Mo in conducting carbides, on a metal's site"], "method": "Plane-wave PAW DFT in our DFT code, in a neutral periodic cell of the ideal crystal, of fixed size, at 0 K, with no zero-point energy or spin–orbit coupling. The learned potential PET-OMat-S 1.0 proposed starting structures, and gives none of the values. r²SCAN relaxed them with quicker settings: a 2×2×2 k-mesh, a smearing of 0.2 eV, coarser grids, larger cores for a host's late metals, and plane waves that fade out around 390 eV. r²SCAN's energies are single points at those structures, on a 6×6×6 mesh (interpolated from a coarser one) with that cutoff at 450 eV and a search for lower electronic and magnetic states, and are extrapolated from a smearing of 0.1 eV to none. PBEsol, RPBE and optB86b-vdW gave single points on the coarse mesh, with spin only where r²SCAN has moments and with those structures stretched to each one's own lattice, and take r²SCAN's correction for the mesh.", "definitions": "A solution energy is that of putting one guest atom in the crystal, and is positive where that costs energy. The guest comes from body-centred cubic Mo. A removed host atom goes to a reservoir at either of two limits. Each is where the host meets that pure element (body-centred cubic W; diamond) or, if that comes first, where the other element's vacancies cost nothing. Each method has its own limits, which are named as in r²SCAN. These are outer bounds, which ignore antisites, the host's other compounds and any that the guest would form. A relaxation volume is by how much the defect would swell the crystal at a fixed shape (which the bulk modulus also assumes), from the cell's pressure. The strain energy is roughly what that swelling would take off the solution energy, and hasn't been taken off. A route's highest saddle includes the making of any vacancy, and so is its activation energy in equilibrium, along its easiest direction. Routes and sites that aren't listed aren't compared, and may be lower.", "known_errors": "These solution energies haven't been checked against measurements. Interstitials' barriers in compounds haven't been checked against measurements. In compounds, activation energies were on average 51% off the measured ones, and 9 of 10 were too high. That misses our mark for the values. In tests, a final mesh 1.6 times as dense moved 9 solution energies by 0.03 eV on average (0.9% of their size, and 0.06 eV at most). Cells of twice the size moved 15 solution energies by 0.05 eV on average (1.4% of their size, and 0.19 eV at most). VASP in our DFT code's place moved 9 solution energies by 0.01 eV on average (0.3% of their size, and 0.03 eV at most).", "host": {"name": "W₂C", "structure": "ε-Fe₂N type, a hexagonal metal with half its octahedral holes filled", "space_group": "P-31m (162)", "r²SCAN lattice constants, Å": [5.226, 5.226, 4.745], "r²SCAN bulk modulus, GPa": 352, "supercell": "108 sites, at least 11.48 Å from their images", "formation energy, eV per atom": {"r²SCAN": -0.03, "PBEsol": -0.08, "RPBE": -0.05, "optB86b-vdW": -0.07}, "r²SCAN mean Bader charges, e": {"W": 0.89, "C": -1.78}, "r²SCAN chemical potentials, in eV from the pure elements'": {"W-rich": {"W": 0.0, "C": -0.08}, "C-rich": {"W": -0.04, "C": 0.0}}}, "sites": {"on the W site": {"solution energy, eV": {"against pure W": {"r²SCAN": -0.24, "PBEsol": -0.2, "RPBE": -0.23, "optB86b-vdW": -0.21}, "W-rich": {"r²SCAN": -0.24, "PBEsol": -0.22, "RPBE": -0.25, "optB86b-vdW": -0.23}, "C-rich": {"r²SCAN": -0.28, "PBEsol": -0.33, "RPBE": -0.31, "optB86b-vdW": -0.31}}, "agreement": "r²SCAN, PBEsol, RPBE and optB86b-vdW put its value against pure W from -0.24 to -0.20 eV, a spread of 17% of r²SCAN's value.", "in r²SCAN": {"guest's nearest atoms' distances, Å": {"C": [2.1, 2.12, 2.12]}, "guest's Bader charge, e": 0.84, "guest's Bader volume, Å³": 13.5, "guest's moment, μB": 0.0, "relaxation volume, Å³": 0.0, "those distances in the perfect crystal, Å": {"C": [2.1, 2.12, 2.12]}, "guest's distance from the site, Å": 0.01, "largest move of a host atom, Å": 0.02, "strain energy of the fixed cell, eV": 0.0, "atoms around the guest (x y z from it, Å)": "C -0.86 -1.50 1.18; C -0.87 1.52 -1.20; C 1.75 0.00 -1.20; W -1.73 0.00 2.36; W 0.87 -1.50 2.35; W 0.89 1.54 2.37; W 0.88 1.52 -2.38; W 0.89 -1.50 -2.40; W -1.74 0.02 -2.40; W -2.60 -1.50 0.01; W 0.00 -3.00 0.01; W -2.60 1.52 0.01; W 2.62 -1.50 0.01; W 2.62 1.51 0.01; W 0.00 3.03 0.01"}}, "added, as an interstitial": {"solution energy, eV": {"r²SCAN": 5.87, "PBEsol": 5.82, "RPBE": 5.78, "optB86b-vdW": 5.62}, "agreement": "r²SCAN, PBEsol, RPBE and optB86b-vdW put it from 5.62 to 5.87 eV, a spread of 4% of r²SCAN's value.", "in r²SCAN": {"form": "The guest lies off the sites, 1.59 Å from the nearest. Empty or shared site: W (1.6 Å from the guest). An atom of W (2.4 Å from the guest) lies off the sites, 2.25 Å from an atom of C.", "guest's nearest atoms' distances, Å": {"C": [2.18, 2.31, 2.34, 2.34], "W": [2.37, 2.45, 2.45, 2.7, 2.7, 2.76]}, "guest's Bader charge, e": 0.57, "guest's Bader volume, Å³": 12.1, "guest's moment, μB": 0.0, "relaxation volume, Å³": 16.1, "atoms around the guest (x y z from it, Å)": "C 0.28 0.48 -2.11; C 0.30 0.52 2.23; C -2.18 -0.85 0.01; C 0.35 -2.32 0.01; W -0.83 -1.44 -1.68; W -1.77 0.82 1.48; W 1.59 -1.12 1.48; W -0.62 2.29 -1.28; W 2.29 0.61 -1.28; W 1.24 2.14 1.23; W -1.39 -2.41 1.15; C -2.33 2.17 -0.02; C 3.04 -0.93 -0.02; W -3.11 0.60 -1.16; W 2.08 -2.40 -1.16", "strain energy of the fixed cell, eV": 0.21}}}, "compared": {"W-rich": {"lowest of these sites": {"r²SCAN": "W site", "PBEsol": "W site", "RPBE": "W site", "optB86b-vdW": "W site"}, "each route's highest saddle over the guest on its lowest site, eV": {"as an interstitial": {"r²SCAN": 6.98, "PBEsol": 7.0, "RPBE": 6.86, "optB86b-vdW": 6.73}, "by W vacancies": {"r²SCAN": 4.14, "PBEsol": 4.64, "RPBE": 4.09, "optB86b-vdW": 4.38}}, "lowest of these routes": {"r²SCAN": "by W vacancies", "PBEsol": "by W vacancies", "RPBE": "by W vacancies", "optB86b-vdW": "by W vacancies"}}, "C-rich": {"lowest of these sites": {"r²SCAN": "W site", "PBEsol": "W site", "RPBE": "W site", "optB86b-vdW": "W site"}, "each route's highest saddle over the guest on its lowest site, eV": {"as an interstitial": {"r²SCAN": 7.02, "PBEsol": 7.11, "RPBE": 6.91, "optB86b-vdW": 6.81}, "by W vacancies": {"r²SCAN": 4.1, "PBEsol": 4.54, "RPBE": 4.04, "optB86b-vdW": 4.3}}, "lowest of these routes": {"r²SCAN": "by W vacancies", "PBEsol": "by W vacancies", "RPBE": "by W vacancies", "optB86b-vdW": "by W vacancies"}}}, "run_times": ["r²SCAN relaxation of the perfect supercell, in our DFT code (108 atoms): 67 s on 16 vCPUs (AMD EPYC).", "r²SCAN single points at the full cutoff, on the fine mesh with a search for lower electronic states, and on the coarse mesh, in our DFT code, 8 runs (108 to 109 atoms): 324 to 744 s each on 32 vCPUs (AMD EPYC, Intel Xeon).", "single points in PBEsol, RPBE, optB86b-vdW, in our DFT code, 3 runs (108 to 109 atoms): 104 to 1,307 s each on 8 vCPUs (AMD EPYC).", "relaxations of a reference crystal or molecule in each functional, in our DFT code, 8 runs (1 to 9 atoms): 5 to 50 s each on 8 vCPUs (AMD EPYC).", "a search for single sites' forms with the learned potential PET-OMat-S 1.0, which only proposes structures (108 atoms): 61 s on 4 vCPUs (AMD EPYC).", "r²SCAN relaxations of one site, in our DFT code (108 atoms): 241 s on 8 vCPUs (AMD EPYC).", "a search for forms and paths with the learned potential PET-OMat-S 1.0, which only proposes structures (109 atoms): 1,197 s on 8 vCPUs (AMD EPYC).", "a stretch of the search for the lowest path, which is many r²SCAN relaxations and elastic bands, in our DFT code, 3 runs (109 atoms): 1,237 to 3,483 s each on 16 vCPUs (AMD EPYC).", "single points in HSE06, in our DFT code (109 atoms): 42 s on one H200."]}